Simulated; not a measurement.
{"formula": "Ti4C3", "space_group": "C2/m", "property": "relaxed structure and formation energy", "method": {"name": "r²SCAN", "program": "dft", "known_error": "On alloys and other crystals with few anions or none in our tests, it missed measured formation enthalpies by 0.05 eV per atom and volumes by 1.5% on average. Its competing phases and elements may have used any of our builds. Put on one zero, their energies agreed within 0.13 meV per atom in nine of ten, but about one magnetic run in fifty ended in another state."}, "notes": ["A learned potential took the relaxation's first steps, and DFT finished it. No distortion of lower symmetry was looked for, except any that an order of spins or orbitals brings, so the crystal may be unstable against one.", "The hull is built from a list of measured and predicted phases of these elements, in the same method. Most of those were relaxed by a learned potential and then loosely by DFT, which in a few left the potential's cell as it was.", "In our tests the cohesive energies of 22 transition metals missed by 0.4 eV per atom on average, and a compound carries its elements' errors in proportion.", "The states at the Fermi level are averaged over about 0.1 eV.", "A label such as Ti1 counts that element's sites, in the structure's order.", "The formation energy is relative to ω-Ti (lower in r²SCAN than its usual form) and graphite.", "Our list of phases has no other structure of this formula, so none was compared."], "values": {"formation_energy_eV_per_atom": -0.83, "energy_above_hull_meV_per_atom": 116, "cohesive_energy_eV_per_atom": 6.77, "band_gap_eV": 0.0, "states_at_fermi_level_per_eV_per_atom": 0.37, "unenhanced_sommerfeld_coefficient_mJ_per_K2_per_mol_of_atoms": 0.87, "density_g_per_cm3": 4.68, "volume_Å3_per_atom": 11.53, "magnetic_order": "none", "dimensions_of_bonding": 3, "is_polar": false, "nearest_neighbours_Å": {"Ti–C": 2.07}, "neighbours": {"Ti1": "4 C (2 at 2.07, 1 at 2.13 and 1 at 2.17 Å) and 12 Ti at 2.93 to 3.16 Å", "Ti2": "5 C (1 at 2.12, 2 at 2.16 and 2 at 2.21 Å) and 12 Ti at 2.95 to 3.16 Å", "C1": "6 Ti (4 at 2.16 and 2 at 2.17 Å)", "C2": "6 Ti at 2.07 to 2.21 Å"}, "lowest_mixture_of_other_formulas": [{"formula": "Ti6C5", "space_group": "C2/m", "share_of_atoms": 0.524, "formation_energy_eV_per_atom": -0.984, "structure_is_from": "Alexandria"}, {"formula": "Ti3C2", "space_group": "Fddd", "share_of_atoms": 0.476, "formation_energy_eV_per_atom": -0.903, "structure_is_from": "Alexandria"}], "energy_above_that_mixture_meV_per_atom": 116}, "structure": {"cell": {"a": 11.187, "b": 3.093, "c": 5.251, "beta": 117.33}, "sites": [["Ti", "4i", 0.1315, 0, 0.4591], ["Ti", "4i", 0.3713, 0, 0.0248], ["C", "2a", 0, 0, 0], ["C", "4i", 0.2628, 0, 0.2671]], "relaxed_in": "r²SCAN", "before_relaxation": {"source": "a calculated one from the Alexandria database", "space_group": "C2/m", "cell": {"a": 11.19, "b": 3.102, "c": 5.272, "beta": 117.41}, "sites": [["Ti", "4i", 0.1313, 0, 0.4595], ["Ti", "4i", 0.3714, 0, 0.0257], ["C", "2a", 0, 0, 0], ["C", "4i", 0.2619, 0, 0.2662]]}}, "notes_on_the_results": {"notes": ["Through its 4 C, Ti1 shares edges with 5 Ti, and corners with 10 Ti (Ti–C–Ti 94 to 180°). Through its 5 C, Ti2 shares edges with 8 Ti, and corners with 9 Ti (Ti–C–Ti 94 to 180°).", "No lower state came from starting with parallel spins."]}, "run_times": {"relaxation_and_ground_state": ["The learned potential PET-MAD, first guess at the structure, which DFT may not use (7 atoms): 13 s on 4 vCPUs (Intel Xeon).", "r²SCAN single point, 5 runs (7 atoms): from 5 s (120 k-points, spin-polarised) to 12 s (1,080 k-points) on 4 vCPUs, summing to 41 s.", "r²SCAN relaxation (7 atoms, 480 k-points, 6 steps): 9 s on 4 vCPUs (AMD EPYC 9R45).", "r²SCAN single point with band energies (7 atoms, 540 k-points, bands at 817 k-points): 16 s on 4 vCPUs (AMD EPYC).", "Together these used 5.3 vCPU-minutes."]}}